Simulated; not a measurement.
{"formula": "Mg3Se2S", "space_group": "Cc", "property": "point defect", "of": {"defect": "N on Se's site", "site": ["Se", "4a", 0.3824, 0.2525, 0.6336]}, "method": {"name": "r²SCAN+rVV10 supercell at one k-point, searched from several starting structures in PBEsol, corrected for its size, and set against HSE06's band edges", "program": "VASP 6.6.1, with our DFT code for the band edges and the permittivity, and pydefect 0.10.1 for the correction", "known_error": "Twenty-four acceptors' levels were 0.26 eV from measured ones on average, and mostly too deep; formation energies were 0.5 eV off for Schottky and Frenkel pairs, nearly all in halides, and a like calculation of neutral oxygen vacancies was 0.8 eV off."}, "notes": ["The remaining notes are on the crystal's structure and ground state.", "The gap in r²SCAN+rVV10 is typically 20 to 30% too narrow, by our tests."], "caution": "Some of these results are doubtful; see the notes after them.", "values": {"host_band_gap_eV": 3.85, "stable_charges": [0, -1], "transition_levels": [{"charges": "0/-1", "above_valence_band_eV": 0.92, "below_conduction_band_eV": 2.93}], "formation_energy_with_fermi_level_at_valence_band_top_eV": {"+2": 3.06, "+1": 3.01, "0": 2.56, "-1": 3.48}, "formation_energy_with_fermi_level_in_mid_gap_eV": 1.55, "growth_for_these_energies": {"favours_the_defect": "most", "chemical_potentials_from_elements_at_0_K_eV": {"N": -1.03, "Se": -2.03}, "in_equilibrium_with": ["the phases into which the crystal would decompose, in its place", "N₂ gas at 1000 K and 1 bar", "solid MgSe from the Materials Project", "solid Mg₃N₂ from the Materials Project"]}, "unpaired_electrons": {"0": 1, "-1": 0}, "capture_of_a_carrier": {"charge_before": 0, "captures": "electron", "zero_phonon_line_eV": 2.93, "relaxation_energy_eV": 0.65, "mean_phonon_energy_meV": 40, "huang_rhys_factor": 16.2, "classical_barrier_to_nonradiative_capture_eV": 2.0, "emission_peak_if_radiative_eV": 2.28, "emission_width_at_300_K_eV": 0.47}}, "structure": {"cell": {"a": 7.143, "b": 12.379, "c": 7.138, "beta": 109.4}, "sites": [["Mg", "4a", 0, 0.0774, 0], ["Mg", "4a", 0.0032, 0.2436, 0.5133], ["Mg", "4a", 0.0176, 0.4162, 0.0138], ["Se", "4a", 0.3811, 0.0839, 0.1337], ["Se", "4a", 0.3824, 0.2525, 0.6336], ["S", "4a", 0.3818, 0.4186, 0.1342]], "relaxed_in": "r²SCAN+rVV10", "starting_structure": "a calculated one from the Alexandria database"}, "ground_state": {"method": "r²SCAN+rVV10", "program": "our DFT code", "energy_above_hull_meV_per_atom": 39, "magnetic_order": "none"}, "notes_on_the_results": {"notes": ["Charges from +3 to −1 were calculated, in a supercell of 48 atoms whose images lie 10.9 Å apart. There, at one mean-value k-point, away from Γ, VASP relaxed 17 defect structures with PBEsol, and then, with r²SCAN+rVV10, the best at each charge that the defect held. A relaxation stops, often at its first step in the second functional, once it is predicted to gain under 4 meV more in the first or 8 meV in the second, and that gain is counted. One that runs out of steps may have up to 50 meV left. The size correction (after Kumagai and Oba) uses a static permittivity of 6.5. Of two sites it is on the one that is lowest at a charge of −1, by 0.00 eV in PBEsol. Its other charges were started only there, and on another site its levels may differ.", "Aligned by the mean electrostatic potential, HSE06's valence-band top lies 0.36 eV below r²SCAN+rVV10's, and its conduction-band bottom 0.03 eV above r²SCAN+rVV10's, whose gap is 3.46 eV with the supercell's settings. Unless it is said below, a deep level stays put while those edges move, so its depth changes by that edge's shift.", "No positive state was found to be stable in the gap (though the crossing (+1/0) lies only 0.45 eV inside the valence band).", "At a charge of −1, it has 4 Mg at 2.03 Å, where Se had 4 Mg at 2.56 Å. At a charge of 0, with one unpaired electron and 71% of the atoms' spin on one N, it has 4 Mg at 2.13 to 2.16 Å, where Se had 4 Mg at 2.56 Å.", "At a charge of +1 it or the atoms near it can rearrange, but the best such structure that was found misses being stable by 0.45 eV where it comes nearest: it has 4 Mg at 1.98 to 2.03 Å, where Se had 4 Mg at 2.56 Å, and 2 S atoms have moved 1.0 to 1.1 Å off their sites, and two S have formed a bond of 2.13 Å.", "These energies put the crystal 39 meV per atom above its competing phases of other formulas, so it is taken as level with them, which narrows the chemical potentials' range or fixes them.", "At a charge of 0 the defect can capture an electron from the conduction-band bottom, which frees 2.93 eV. The atoms then move, by 2.4 amu^½ Å in mass-weighted distance, and give 0.65 eV to phonons, so the emission peaks at 2.28 eV. Of that relaxation, 0.18 eV is the correction for the cell's size, mostly for the ions' polarisation beyond it. The motion and its forces are only those within the cell. By the forces that set off that motion, the phonons' mean energy is 40 meV, and so the Huang–Rhys factor is 16. That makes the band 0.38 eV wide at half its height in the cold, and 0.47 eV at 300 K. The two states' parabolas cross 2.0 eV up, which is the classical barrier to capture without light. Any error in HSE06's gap passes into these energies. Stiff modes rule the phonons' mean energy, so the Huang–Rhys factor is a lower bound. In our tests in GaN, this method's emission peaks were 0.15 to 0.9 eV too low.", "N₂ is taken as no richer than at 1000 K and 1 bar, and all else is at 0 K. With the Fermi level less than 0.38 eV below the conduction-band bottom its energy is below zero, so it would form until it had pushed the Fermi level back.", "Only the nearest neighbours are listed, so longer bonds may be left out. HSE06 often makes so wide a gap too narrow, by a few tenths of an eV or, in the widest, by over 2 eV, so levels may lie further from one edge or both than is given, and one just inside the true gap may be missed. The edges' error also passes into the formation energies of charged states, and of those with a shallow or localised carrier."]}, "run_times": {"this_property": ["Our DFT code, r²SCAN single point (12 atoms, 36 k-points): 11 s on 4 vCPUs (Intel Xeon Platinum 8488C).", "Our DFT code, r²SCAN single point (12 atoms, 135 k-points): 3 s on one H100 GPU.", "Our DFT code, r²SCAN single point with band energies, 3 runs (12 atoms): from 11 s (36 k-points, bands at 13 k-points) to 34 s (36 k-points, bands at 78 k-points) on 4 vCPUs, summing to 62 s.", "Our DFT code, HSE06 single point with band energies (12 atoms, 3×3×3 k-mesh, bands at 3 k-points): 65 s on 16 vCPUs (AMD EPYC).", "Our DFT code, r²SCAN DFPT Γ-point phonons, permittivity and Born charges with their ground state (12 atoms, 36 k-points, further k-points of its own for the field's response): 52 s on 16 vCPUs (AMD EPYC).", "pydefect, finite-size charge corrections, 21 runs: 2 to 3 s each on 4 vCPUs, summing to 50 s.", "Its runs, timed or not, include those on the perfect crystal, and any on an element, but not those behind its hull of competing phases."]}}